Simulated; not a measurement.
{"formula": "SrSc4S6", "space_group": "Cmcm", "property": "Bader charges", "method": {"name": "r²SCAN, with Bader's analysis of the density", "program": "our DFT code", "known_error": "In our tests on over 100 crystals, our DFT code's and VASP's mean charges of an element differed by 0.01 e in the median, and by about 0.3 e at most, in perchlorates, where our DFT code's match a calculation with all the electrons."}, "notes": ["Sites are numbered by element in the order of the structure's list, and are given only where an element's atoms differ by 0.05 e or more.", "A Bader charge is not an oxidation state: in a salt it's usually smaller, and in an alloy it also counts how the atoms share the space.", "Our own script averages the atoms' charges, and gives any maximum of the density on a bond between two like atoms of a non-metal or metalloid to those atoms.", "Electrons between the atoms, as in an electride, count as an atom's unless the density has a maximum there."], "values": {"mean_charges_e": {"Sr": 1.53, "Sc": 1.76, "S": -1.43}, "charges_of_unlike_sites_e": {"Sc1": 1.8, "Sc2": 1.72, "S1": -1.54, "S2": -1.31, "S3": -1.5, "S4": -1.36}, "mean_basin_volumes_Å3": {"Sr": 17.7, "Sc": 10.6, "S": 27.1}}, "structure": {"cell": {"a": 3.758, "b": 12.26, "c": 19.324}, "sites": [["Sr", "4c", 0, 0.1578, 0.25], ["Sc", "8f", 0, 0.0948, 0.6272], ["Sc", "8f", 0, 0.3631, 0.5398], ["S", "4a", 0, 0, 0], ["S", "4c", 0, 0.8378, 0.25], ["S", "8f", 0, 0.2707, 0.0833], ["S", "8f", 0, 0.4595, 0.6559]], "relaxed_in": "r²SCAN", "starting_structure": "a calculated one from the Alexandria database"}, "ground_state": {"method": "r²SCAN", "program": "our DFT code", "energy_above_hull_meV_per_atom": 36, "magnetic_order": "none"}, "run_times": {"this_property": ["Our DFT code, r²SCAN single point with Bader charges (22 atoms, 216 k-points): 26 s on 16 vCPUs (AMD EPYC)."]}}